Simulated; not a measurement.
{"title": "La dissolved in ZrC", "series": ["Guests in ZrC, on the Zr site", "La in conducting carbides, on a metal's site"], "method": "Plane-wave PAW DFT in our DFT code, in a neutral periodic cell of the ideal crystal, of fixed size, at 0 K, with no zero-point energy or spin–orbit coupling. The learned potential PET-OMat-S 1.0 proposed starting structures, and gives none of the values. r²SCAN relaxed them with quicker settings: a 2×2×2 k-mesh, a smearing of 0.2 eV, coarser grids, larger cores for a host's late metals, and plane waves that fade out around 390 eV. r²SCAN's energies are single points at those structures, on a 5×5×5 mesh (interpolated from a coarser one) with that cutoff at 390 eV and a search for lower electronic and magnetic states, and are extrapolated from a smearing of 0.1 eV to none. PBEsol, RPBE and optB86b-vdW gave single points on the coarse mesh, with spin only where r²SCAN has moments and with those structures stretched to each one's own lattice, and take r²SCAN's correction for the mesh.", "definitions": "A solution energy is that of putting one guest atom in the crystal, and is positive where that costs energy. The guest comes from double hexagonal close-packed La. A removed host atom goes to a reservoir at either of two limits. Each is where the host meets that pure element (hexagonal close-packed Zr; diamond) or, if that comes first, where the other element's vacancies cost nothing. Each method has its own limits, which are named as in r²SCAN. These are outer bounds, which ignore antisites, the host's other compounds and any that the guest would form. A relaxation volume is by how much the defect would swell a free crystal, from the cell's pressure. The strain energy is roughly what that swelling would take off the solution energy, and hasn't been taken off. A route's highest saddle includes the making of any vacancy, and so is its activation energy in equilibrium, along its easiest direction. Routes and sites that aren't listed aren't compared, and may be lower.", "known_errors": "These solution energies haven't been checked against measurements. In compounds, activation energies were on average 51% off the measured ones, and 9 of 10 were too high. That misses our mark for the values. In tests, a final mesh 1.6 times as dense moved 9 solution energies by 0.03 eV on average (0.9% of their size, and 0.06 eV at most). Cells of twice the size moved 15 solution energies by 0.05 eV on average (1.4% of their size, and 0.19 eV at most). VASP in our DFT code's place moved 9 solution energies by 0.01 eV on average (0.3% of their size, and 0.03 eV at most).", "doubts": ["Some of these results are doubtful; see the notes after them."], "host": {"name": "ZrC", "structure": "rock salt", "space_group": "Fm-3m (225)", "r²SCAN lattice constants, Å": [4.712, 4.712, 4.712], "r²SCAN bulk modulus, GPa": 230, "supercell": "128 sites, at least 13.33 Å from their images", "formation energy, eV per atom": {"r²SCAN": -1.06, "PBEsol": -0.93, "RPBE": -0.92, "optB86b-vdW": -0.99}, "r²SCAN mean Bader charges, e": {"Zr": 2.0, "C": -2.0}, "r²SCAN chemical potentials, in eV from the pure elements'": {"Zr-rich (where C vacancies cost nothing)": {"Zr": -0.98, "C": -1.14}, "C-rich": {"Zr": -2.13, "C": 0.0}}}, "sites": {"on the Zr site": {"solution energy, eV": {"against pure Zr": {"r²SCAN": 4.48, "PBEsol": 4.42, "RPBE": 4.19, "optB86b-vdW": 4.29}, "Zr-rich (where C vacancies cost nothing)": {"r²SCAN": 3.5, "PBEsol": 3.51, "RPBE": 3.22, "optB86b-vdW": 3.5}, "C-rich": {"r²SCAN": 2.35, "PBEsol": 2.55, "RPBE": 2.35, "optB86b-vdW": 2.31}}, "agreement": "r²SCAN, PBEsol, RPBE and optB86b-vdW put its value against pure Zr from 4.19 to 4.48 eV, a spread of 6% of r²SCAN's value.", "in r²SCAN": {"guest's nearest atoms' distances, Å": {"C": [2.49, 2.49, 2.49, 2.49, 2.49, 2.49]}, "guest's Bader charge, e": 1.51, "guest's Bader volume, Å³": 16.7, "guest's moment, μB": 0.0, "relaxation volume, Å³": 12.3, "those distances in the perfect crystal, Å": {"C": [2.36, 2.36, 2.36, 2.36, 2.36, 2.36]}, "guest's distance from the site, Å": 0.0, "largest move of a host atom, Å": 0.13, "strain energy of the fixed cell, eV": 0.07, "atoms around the guest (x y z from it, Å)": "C 0.00 0.00 -2.49; C -2.49 0.00 0.00; C 0.00 -2.49 0.00; C 0.00 0.00 2.49; C 2.49 0.00 0.00; C 0.00 2.49 0.00; Zr -2.38 0.00 2.38; Zr -2.38 2.38 0.00; Zr 0.00 -2.38 2.38; Zr 2.38 -2.38 0.00; Zr 0.00 2.38 -2.38; Zr 2.38 0.00 -2.38; Zr -2.38 -2.38 0.00; Zr -2.38 0.00 -2.38; Zr 0.00 -2.38 -2.38; Zr 0.00 2.38 2.38; Zr 2.38 0.00 2.38; Zr 2.38 2.38 0.00"}}}, "compared": {"Zr-rich (where C vacancies cost nothing)": {"each route's highest saddle over the guest on its lowest site, eV": {"by Zr vacancies": {"r²SCAN": 9.22, "PBEsol": 9.19, "RPBE": 8.4, "optB86b-vdW": 9.53}}}, "C-rich": {"each route's highest saddle over the guest on its lowest site, eV": {"by Zr vacancies": {"r²SCAN": 8.08, "PBEsol": 8.22, "RPBE": 7.52, "optB86b-vdW": 8.34}}}}, "notes_on_the_results": {"doubts": ["The route by Zr vacancies has doubts, which its own record lists."]}, "run_times": ["r²SCAN relaxation of the perfect supercell, in our DFT code (128 atoms): 56 s on 16 vCPUs (AMD EPYC).", "r²SCAN single points at the full cutoff, on the fine mesh with a search for lower electronic states, and on the coarse mesh, in our DFT code (128 atoms): 667 s on 16 vCPUs (AMD EPYC).", "single points in PBEsol, RPBE, optB86b-vdW, in our DFT code (128 atoms): 83 s on 8 vCPUs (AMD EPYC).", "relaxations of a reference crystal or molecule in each functional, in our DFT code, 8 runs (2 to 8 atoms): 4 to 21 s each on 8 vCPUs (AMD EPYC).", "a search for single sites' forms with the learned potential PET-OMat-S 1.0, which only proposes structures (128 atoms): 75 s on 4 vCPUs (AMD EPYC).", "r²SCAN relaxations of one site, in our DFT code (128 atoms): 75 s on 8 vCPUs (AMD EPYC 9755).", "r²SCAN single points at the full cutoff, on the fine mesh with a search for lower electronic states, and on the coarse mesh, in our DFT code (128 atoms): 26 s on one H100.", "single points in PBEsol, RPBE, optB86b-vdW, in our DFT code (128 atoms): 15 s on one H100."]}